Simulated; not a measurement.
{"formula": "La2MnNiGe4", "space_group": "Amm2", "property": "altermagnetism and spin splitting", "method": {"name": "r²SCAN", "program": "dft", "known_error": "Its classing of a given order agreed with a second analysis for all 137 antiferromagnets in our tests, so it is as sure as the calculated order and structure."}, "notes": ["The remaining notes are on the crystal's structure and ground state.", "r²SCAN can give a metal moments that are too large, or that the real one lacks, and can choose the wrong order."], "caution": "The crystal's structure or ground state is in some doubt; see the notes after the results.", "structure": {"cell": {"a": 4.297, "b": 4.44, "c": 17.062}, "sites": [["La", "2a", 0, 0, 0], ["La", "2b", 0.5, 0, 0.2137], ["Mn", "2a", 0, 0, 0.7881], ["Ni", "2b", 0.5, 0, 0.4236], ["Ge", "2a", 0, 0, 0.3602], ["Ge", "2a", 0, 0, 0.6441], ["Ge", "2b", 0.5, 0, 0.5611], ["Ge", "2b", 0.5, 0, 0.8634]], "relaxed_in": "r²SCAN", "starting_structure": "a calculated one from the Open Quantum Materials Database"}, "values": {"is_altermagnet": false, "largest_spin_moment_within_a_sphere_μB": 3.49}, "ground_state": {"method": "r²SCAN", "program": "dft", "energy_above_hull_meV_per_atom": 50, "magnetic_order": "antiferromagnetic"}, "notes_on_the_results": {"notes": ["In the calculated order, spins are parallel out to 4.30 Å, and opposed in all of the Mn–Mn pairs at 4.44 Å and in all at 6.18 Å. The real crystal's pattern can be another.", "It isn't an altermagnet, since a translation takes one spin's atoms to the other's, which makes the two spins' bands the same at every k-point. None of the orders that were searched is one.", "The remaining notes are on the crystal's structure and ground state.", "In its magnetic order, a distortion shifts atoms by up to 0.02 Å, which is averaged out in the structure that is given."]}}